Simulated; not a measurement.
{"formula": "CoPtGe", "space_group": "P2_1/m", "property": "magnetic ordering temperature, exchange couplings and magnons", "method": {"name": "r²SCAN linear response, with a classical Monte Carlo", "program": "The DFT code and UppASD 6.0.2"}, "notes": ["The spins are turned slightly, with all the electrons free to relax, and the energy is mapped on E = −Σ J e·e over pairs of unit vectors, so a positive J favours parallel spins.", "The Curie–Weiss temperature is much rougher than an ordering temperature, and can have the wrong sign where couplings compete.", "A coupling's neighbours are the number of such pairs that an atom of its first site has, on average.", "The values leave out spin–orbit coupling.", "The remaining notes are on the crystal's structure and ground state.", "r²SCAN puts the magnetic metals Cr, Fe and Co too low in energy beside many of their compounds, so one that has been made can seem unstable, most of all where that element is among its competing phases.", "r²SCAN can give a metal moments that are too large, or that the real one lacks, and can choose the wrong order."], "caution": "Some of these results are doubtful; see the notes after them.", "values": {"curie_temperature_K": 265, "mean_field_temperature_K": 778, "curie_weiss_temperature_K": 778, "model_keeps_the_order": true, "magnon_bandwidth_meV": 683, "mean_spins_with_what_they_induce_μB": {"Co": 1.44}, "chief_couplings": [{"pair": "Co–Co", "distance_Å": 2.54, "neighbours": 2, "J_meV": 108.2}, {"pair": "Co–Co", "distance_Å": 2.78, "neighbours": 2, "J_meV": 8.8}, {"pair": "Co–Co", "distance_Å": 3.65, "neighbours": 2, "J_meV": -19.6}, {"pair": "Co–Co", "distance_Å": 3.85, "neighbours": 2, "J_meV": -3.0}, {"pair": "Co–Co", "distance_Å": 6.21, "neighbours": 2, "J_meV": -2.4}, {"pair": "Co–Co", "distance_Å": 6.21, "neighbours": 2, "J_meV": 1.6}]}, "structure": {"cell": {"a": 3.854, "b": 3.648, "c": 5.986, "beta": 99.98}, "sites": [["Co", "2e", 0.2282, 0.25, 0.4995], ["Pt", "2e", 0.8129, 0.25, 0.8403], ["Ge", "2e", 0.6615, 0.25, 0.2273]], "relaxed_in": "r²SCAN", "starting_structure": "a calculated one from the Alexandria database"}, "ground_state": {"method": "r²SCAN", "program": "dft", "energy_above_hull_meV_per_atom": 117, "magnetic_order": "ferromagnetic", "kind_of_order_is_decided_in_this_method": false}, "notes_on_the_results": {"notes": ["In this calculation it is a metal.", "All of one atom's couplings add up to: Co +201 meV. The model fades them out between 12 and 24 Å, and each sum is of the faded ones, though the chief couplings are given whole.", "In the model this order is stable against every small turn, so no spiral, canting or other order lies lower.", "Couplings that oppose this order cancel 32% of those that favour it. The Monte Carlo's figure is sensitive to errors in that share.", "The magnons are from linear spin-wave theory without anisotropy, and the stiffness D of ħω = Dq² is 156 meV Å², the geometric mean of three principal values that run from 51 to 290. That is an exchange stiffness A of 2.2 pJ/m. But the long waves depend too much on distant couplings for that to be given as a value. The higher magnons would be broadened by the electrons' spin flips.", "The response is on a k-mesh of 1,078 points, with a smearing of 0.1 eV.", "A metal's distant couplings converge slowly. In our test on 142 metals of up to 16 atoms, by the force theorem, a k-mesh 1.5 times as fine, with the couplings faded out by 36 Å, changed the mean-field temperature by a median 1%. It changed those stiffnesses and magnon speeds that we would give as values by a median 3%, and one in ten by over 14%, and it reversed the order's stability against small turns in 9 of the metals.", "The remaining notes are on the crystal's structure and ground state.", "The magnetic order is undecided, since the lowest states are too close to rank with confidence."]}, "run_times": {"this_property": ["r²SCAN single point (6 atoms, 168 k-points, spin-polarised, light settings): 13 s on 4 vCPUs (AMD EPYC).", "r²SCAN single point with exchange couplings (6 atoms, 1,078 k-points, spin-polarised): 3.9 min on 8 vCPUs (Intel Xeon).", "UppASD, classical Heisenberg Monte Carlo temperature scan with the model's ground state and spin waves (2 spins and 1,386 couplings per cell, supercells of some thousands of spins): 6.8 min on 4 vCPUs (AMD EPYC).", "Together these used 59 vCPU-minutes."]}}